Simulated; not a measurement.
{"formula": "NiCr2Se4", "space_group": "C2/m", "property": "altermagnetism and spin splitting", "method": {"name": "r²SCAN", "program": "dft", "known_error": "Its classing of a given order agreed with a second analysis for all 137 antiferromagnets in our tests, so it is as sure as the calculated order and structure."}, "notes": ["These values belong to the calculated collinear order, which may well not be the real one, and another order would have others.", "In the calculated order, spins are opposed in all of the Cr–Ni pairs at 3.02 Å and in all of the Cr–Cr pairs at 3.41 Å. The real crystal's pattern can be another.", "The remaining notes are on the crystal's structure and ground state.", "r²SCAN's large moments can open a gap in a chalcogenide or pnictide of Fe, Co or Ni that is really a metal, as FeSe is, though a real gap may also be over twice as wide.", "r²SCAN can choose the wrong magnetic order, or give one to a crystal that really has none."], "values": {"is_altermagnet": false, "largest_spin_moment_within_a_sphere_μB": 2.81}, "structure": {"cell": {"a": 13.06, "b": 3.639, "c": 6.237, "beta": 117.44}, "sites": [["Ni", "2a", 0, 0, 0], ["Cr", "4i", 0.2597, 0, 0.2793], ["Se", "4i", 0.1196, 0, 0.4489], ["Se", "4i", 0.3672, 0, 0.0248]], "relaxed_in": "r²SCAN", "starting_structure": "a calculated one from the Materials Project"}, "ground_state": {"method": "r²SCAN", "program": "dft", "energy_above_hull_meV_per_atom": 4, "magnetic_order": "antiferromagnetic"}, "notes_on_the_results": {"notes": ["It isn't an altermagnet, since a translation takes one spin's atoms to the other's, which makes the two spins' bands the same at every k-point. None of the orders that were searched is one."]}}